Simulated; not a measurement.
{"formula": "C18H16O3", "space_group": "P-1", "property": "spin–orbit splittings at the band edges", "method": {"name": "r²SCAN with spin–orbit coupling", "program": "dft", "known_error": "In our tests on 11 semiconductors with no atom heavier than tellurium, r²SCAN's split-off energies were typically 5% under the measured ones (in Carrier and Wei, arXiv:cond-mat/0403409), while its gaps are usually too narrow, and its spin splittings have had only one test against measurement (Sakano et al., arXiv:1205.3005)."}, "notes": ["The bands, and so the gap, were made self-consistent with spin–orbit coupling, with no atom moved.", "The crystal has an inversion, which with time reversal keeps every level twofold, so no band's spins are split.", "Coordinates of k are in the reciprocal axes of the conventional cell.", "The remaining notes are on the crystal's structure and ground state.", "In a crystal of molecules, the gap in r²SCAN+rVV10 was typically 35 to 45% narrower than by G₀W₀ in our tests."], "caution": "The crystal's structure or ground state is in some doubt; see the notes after the results.", "values": {"r²SCAN_gap_without_the_coupling_eV": 3.42, "r²SCAN_gap_with_the_coupling_eV": 3.42, "valence_top_at": "near k = (0.25, 0.38, −0.29)", "conduction_bottom_at": "near k = (0.17, −0.38, 0.46)", "valence_spin_splitting_meV": 0, "valence_spin_splitting_coefficient_α_eV_Å": 0, "conduction_spin_splitting_meV": 0, "conduction_spin_splitting_coefficient_α_eV_Å": 0}, "structure": {"cell": {"a": 8.503, "b": 8.943, "c": 9.973, "alpha": 99.79, "beta": 110.85, "gamma": 100.45}, "sites": [["C", "2i", -0.0015, 0.1991, 0.1255], ["C", "2i", 0.0496, 0.6604, 0.8577], ["C", "2i", 0.0231, 0.4496, 0.2794], ["C", "2i", 0.1224, 0.1733, 0.2477], ["C", "2i", 0.1474, 0.4208, 0.4002], ["C", "2i", 0.1891, 0.1951, 0.7657], ["C", "2i", 0.2353, 0.8366, 0.6027], ["C", "2i", 0.1989, 0.2823, 0.3848], ["C", "2i", 0.2402, 0.9711, 0.3445], ["C", "2i", 0.2186, 0.293, 0.901], ["C", "2i", 0.2759, 0.0071, 0.6073], ["C", "2i", 0.2798, 0.0685, 0.4931], ["C", "2i", 0.3094, 0.1126, 0.752], ["C", "2i", 0.3332, 0.2426, 0.5075], ["C", "2i", 0.3713, 0.315, 0.0258], ["C", "2i", 0.4125, 0.4329, 0.1676], ["C", "2i", 0.4586, 0.128, 0.8779], ["C", "2i", 0.511, 0.7708, -0.0119], ["H", "2i", -0.0169, 0.5576, 0.2919], ["H", "2i", 0.0582, 0.8876, 0.9803], ["H", "2i", 0.0717, 0.1819, 0.6686], ["H", "2i", 0.1458, 0.6385, 0.9529], ["H", "2i", 0.1496, 0.8121, 0.6602], ["H", "2i", 0.1787, 0.7607, 0.4908], ["H", "2i", 0.1217, 0.3535, 0.9101], ["H", "2i", 0.2068, 0.5059, 0.5073], ["H", "2i", 0.3566, 0.8073, 0.6624], ["H", "2i", 0.3453, 0.3094, 0.6144], ["H", "2i", 0.3918, 0.7567, 0.8926], ["H", "2i", 0.2963, 0.4642, 0.1729], ["H", "2i", 0.4206, 0.7557, 0.4359], ["H", "2i", 0.4968, 0.4593, 0.8257], ["H", "2i", 0.4734, 0.3911, 0.2653], ["H", "2i", 0.4466, 0.9358, 0.1297], ["O", "2i", 0.1715, 0.0341, 0.2279], ["O", "2i", 0.2622, 0.8412, 0.3127], ["O", "2i", 0.4948, 0.2814, 0.491]], "relaxed_in": "r²SCAN+rVV10", "starting_structure": "a measured one from the Crystallography Open Database"}, "ground_state": {"method": "r²SCAN+rVV10", "program": "dft", "energy_above_hull_meV_per_atom": 189, "magnetic_order": "none"}, "notes_on_the_results": {"notes": ["Without the coupling, neither edge is a threefold level that lies clear of the other bands, so no split-off energy is given.", "The remaining notes are on the crystal's structure and ground state.", "The crystal's relaxation moved far from the starting structure.", "Its volume ends 9% smaller and its cell's a ends 6% shorter than in the measured structure from which it began. The calculation leaves out thermal and zero-point expansion."]}, "run_times": {"this_property": ["r²SCAN single point, 2 runs (74 atoms): 15 s (18 k-points) and 40 s (72 k-points) on 16 vCPUs (Intel Xeon).", "r²SCAN single point with band energies, 3 runs (74 atoms, 18 k-points): from 13 s (bands at 54 k-points) to 58 s (bands at 78 k-points) on 16 vCPUs, summing to 85 s.", "r²SCAN+SOC single point with band energies (74 atoms, 18 k-points, with a search for the band edges over many further k-points): 22 s on 16 vCPUs (AMD EPYC).", "Together these used 43 vCPU-minutes."]}}